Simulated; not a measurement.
{"formula": "Ba2PbB6O12", "space_group": "R-3c", "property": "lattice thermal conductivity", "of": {"temperature_K": 300}, "method": {"name": "the phonons' Boltzmann equation with three-phonon, four-phonon and isotope scattering, and wave-like tunnelling between branches, on forces from r²SCAN", "program": "The DFT code, and phono3py 4.13, with our own scripts for the force constants, the four-phonon rates and the isotopes' scattering", "known_error": "In our test of r²SCAN near 300 K on 44 crystals that are bonded in three dimensions, it lay typically 13% above single crystals' measured values and 50% above polycrystals', and one in ten was off by a factor of 2. Our first tests had four-phonon rates from the quartic constants alone. With this record's method, on r²SCAN's or r²SCAN+rVV10's forces from the DFT code, 68 crystals' conductivities near 300 K lay a median of 12% above their measured values, and missed them by a factor of 1.3 on average. Most of those have no molecular ion."}, "notes": ["The crystal is taken as perfectly ordered, and any mixing of its elements on one kind of site, as in a solid solution, would usually lower the conductivity, and greatly if their masses differ widely.", "The conductivity is a mean over directions, for the perfect lattice as it is at 0 K, whether or not that survives to this temperature.", "The force constants were fitted to the forces in 34 randomly displaced supercells, with Born charges found by perturbation theory with r²SCAN.", "The strongest bonds set the cubic forces' share, which says little of a loosely held atom.", "The carriers' medians are weighted by the heat that each mode carries, and that of the free path needn't be the product of the other two. These medians follow whichever modes still carry the heat, so more scattering can raise them.", "Branches are counted from the lowest at each wavevector.", "The phonons' mesh has 147 wavevectors, and a listed mode's share of the heat is that of all its equivalent wavevectors together. The modes nearest Γ also stand for the longer waves that the mesh misses, so their shares, and those of the lowest frequencies, depend on the mesh.", "Tunnelling between branches is in the conductivity, and is left out of the shares of the heat and of the medians.", "An element's sites are numbered in the order in which the structure lists them.", "Wavevectors q are in the reciprocal axes of the conventional cell.", "The vibrations are calculated without spin–orbit coupling, which can shift them with such heavy atoms.", "The remaining notes are on the crystal's structure and ground state.", "The gap in r²SCAN is typically 20 to 30% too narrow, by our tests.", "With spin–orbit coupling a gap in r²SCAN is usually too narrow, so it needn't be nearer the real one than the gap without."], "values": {"conductivity_W_per_m_K": 1.4, "conductivity_by_axis_W_per_m_K": {"a": 1.4, "b": 1.4, "c": 1.2}, "isotopically_pure_conductivity_W_per_m_K": 1.4, "conductivity_in_100_nm_grains_W_per_m_K": 1.1, "conductivity_by_axis_within_one_100_nm_grain_W_per_m_K": {"a": 1.2, "b": 1.2, "c": 1.0}, "frequency_below_which_heat_is_carried_in_100_nm_grains_cm-1": {"50%": 41, "90%": 127}, "percent_of_heat_by_the_lowest_three_branches_in_100_nm_grains": 47, "lattice_thermal_diffusivity_mm2_per_s": 0.73, "isochoric_heat_capacity_MJ_per_m3_K": 1.89, "heat_carriers": {"median_free_path_nm": 19, "median_speed_km_per_s": 2.1, "median_lifetime_ps": 6.2, "percent_of_heat_capacity_that_carries_half_the_heat": 0.58}, "frequency_below_which_heat_is_carried_cm-1": {"50%": 37, "90%": 103}, "percent_of_heat_by_frequency_cm-1": {"0 to 40": 52, "40 to 60": 29, "60 to 80": 6, "80 to 100": 2, "100 to 120": 2, "120 to 140": 1, "140 to 160": 1, "160 to 180": 1, "180 to 200": 1, "over 200": 5}, "percent_of_heat_by_branch": {"1": 19, "2": 27, "3": 5, "4": 13, "5": 15, "6": 2, "7 to 126": 19}, "modes_that_carry_the_most_heat": [{"branch": 2, "at": "q = (1/7, 0, 0)", "equivalent_wavevectors": 6, "frequency_cm-1": 22, "speed_km_per_s": 2.8, "lifetime_ps": 22, "percent_of_heat": 8.1}, {"branch": 4, "at": "q = (1/7, 0, 0)", "equivalent_wavevectors": 6, "frequency_cm-1": 42, "speed_km_per_s": 5.0, "lifetime_ps": 6.3, "percent_of_heat": 7.1}, {"branch": 2, "at": "q = (0, 1/7, 1)", "equivalent_wavevectors": 6, "frequency_cm-1": 27, "speed_km_per_s": 2.6, "lifetime_ps": 16, "percent_of_heat": 5.3}, {"branch": 5, "at": "q = (1/7, 0, 1)", "equivalent_wavevectors": 6, "frequency_cm-1": 45, "speed_km_per_s": 4.4, "lifetime_ps": 5.6, "percent_of_heat": 5.0}, {"branch": 2, "at": "q = (1/7, 0, 1)", "equivalent_wavevectors": 6, "frequency_cm-1": 25, "speed_km_per_s": 2.1, "lifetime_ps": 23, "percent_of_heat": 4.8}, {"branch": 5, "at": "q = (0, 1/7, 1)", "equivalent_wavevectors": 6, "frequency_cm-1": 43, "speed_km_per_s": 4.3, "lifetime_ps": 5.2, "percent_of_heat": 4.5}, {"branch": 5, "at": "q = (0, 0, 1)", "equivalent_wavevectors": 2, "frequency_cm-1": 27, "speed_km_per_s": 2.9, "lifetime_ps": 23, "percent_of_heat": 4.3}, {"branch": 1, "at": "q = (1/7, 0, 1)", "equivalent_wavevectors": 6, "frequency_cm-1": 22, "speed_km_per_s": 2.4, "lifetime_ps": 13, "percent_of_heat": 3.5}], "heat_capacity_weighted_anharmonic_linewidth_percent_of_frequency": 3.5, "cubic_forces_at_classical_thermal_displacements_percent_of_harmonic": 13, "four_phonon_percent_of_heat_carrying_phonons_scattering": 9, "tunnelling_percent_of_conductivity": 22}, "structure": {"cell": {"a": 7.225, "c": 37.337}, "sites": [["Ba", "12c", 0, 0, 0.1484], ["Pb", "6a", 0, 0, 0.25], ["B", "36f", 0.0389, 0.2134, 0.4599], ["O", "36f", 0.0067, 0.2638, 0.7961], ["O", "36f", 0.0372, 0.2069, 0.5413]], "relaxed_in": "r²SCAN", "starting_structure": "a calculated one from the Materials Project"}, "ground_state": {"method": "r²SCAN", "program": "dft", "energy_above_hull_meV_per_atom": 9, "magnetic_order": "none"}, "notes_on_the_results": {"notes": ["The isotopes' scattering is by Tamura's formula, with each atom's density of modes from our own sum over 7,936 wavevectors, in place of phono3py's widths.", "The four-phonon rates are our own sum of the golden rule. Beside the quartic constants, their amplitude has the cubic ones in second order, which cancel much of the quartic term where stiff bonds swing.", "Resonances, which the three-phonon rates already count, are subtracted from the four-phonon ones, and a rate that then falls below zero is set to zero.", "The conductivity along c may not be converged, since the mesh of phonons has no more wavevectors along c than the coarser one that checks it.", "The conductivity would be 8% higher without four-phonon scattering, and unchanged in the relaxation-time approximation.", "Our own correction for the longest sound waves, which phono3py's mesh samples poorly, gives 15% of the conductivity.", "The grains' walls are taken to scatter every phonon. The conductivity in grains includes 0.30 W/(m K) of tunnelling, which was calculated again with the walls' scattering added to the modes' widths. The values by axis within one grain include tunnelling.", "Tunnelling isn't calculated again for the mean values without four-phonon scattering and with one isotope of each element, but is held at 0.30 W/(m K).", "By the fitted force constants, the lowest optical mode at Γ is 37 cm⁻¹, moving the atoms mostly perpendicular to c, with 60% of its kinetic energy on Ba and 30% on O (15% on O1 and 15% on O2); and the lowest mode of the waves that double the cell, at q = (0, 0, 3/2), is 17 cm⁻¹, moving the atoms mostly perpendicular to c, with 39% of its kinetic energy on Ba, 26% on O (13% on O2 and 13% on O1) and 26% on Pb. Under 40 cm⁻¹ the fit can be off by tens of cm⁻¹, and can hide a weak instability. A mode can be low because its atoms are heavy, so these shares needn't show which atom is held most loosely.", "A separate calculation of its harmonic spectrum, by frozen waves, found no imaginary mode at its own wavevectors."]}, "run_times": {"this_property": ["Drawing of randomly displaced supercells: 3 s on 4 vCPUs (AMD EPYC).", "r²SCAN single point, 38 runs: from 10 s (126 atoms, 2 k-points) to 43 s (210 atoms, 4 k-points) on 16 vCPUs (AMD EPYC), summing to 11 min.", "r²SCAN DFPT permittivity and Born charges with their ground state (42 atoms, 25 k-points, further k-points of its own for the field's response): 20 s on 16 vCPUs (AMD EPYC).", "phono3py and our own script, phonon Boltzmann transport with three-phonon scattering and randomly sampled four-phonon processes, after a fit of force constants to given forces (42 atoms, 147 three-phonon q-points): 15 min on 16 vCPUs (AMD EPYC).", "Together these used 6.9 vCPU-hours."]}}